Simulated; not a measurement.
{"formula": "Al4(P2S6)3", "space_group": "C2", "property": "pair of antisites", "of": {"defect": "P and S on each other's sites", "charge": 0}, "method": {"name": "r²SCAN+rVV10 supercell, relaxed in a fixed cell", "program": "dft", "known_error": "It wasn't checked against measurement; in our tests larger cells changed it by up to 0.52 eV, and may change it by more where the two atoms aren't neighbours or leave their sites."}, "notes": ["Two nearby atoms of unlike elements, from among P and S, were exchanged in a supercell of 84 atoms that repeats every 10.2 Å, and all atoms were relaxed in the fixed cell.", "Only the neutral defect was calculated, though in a crystal with a gap a charged one may cost less.", "An element's sites are numbered in the order in which the structure lists them.", "The remaining notes are on the crystal's structure and ground state.", "The gap in r²SCAN+rVV10 is typically 20 to 30% too narrow, by our tests."], "structure": {"cell": {"a": 17.579, "b": 10.152, "c": 6.72, "beta": 106.93}, "sites": [["Al", "2a", 0, 0, 0], ["Al", "2a", 0, 0.3489, 0], ["Al", "4c", 0.1741, 0.5222, 0.0011], ["P", "4c", 0.015, 0.6827, 0.1686], ["P", "4c", 0.1462, 0.1757, 0.8327], ["P", "4c", 0.1881, 0.1874, 0.1693], ["S", "4c", 0.08, 0.8466, 0.2535], ["S", "4c", 0.0773, 0.0158, 0.7556], ["S", "4c", 0.0784, 0.1773, 0.2327], ["S", "4c", 0.0853, 0.5127, 0.2326], ["S", "4c", 0.087, 0.6712, 0.7557], ["S", "4c", 0.0859, 0.3555, 0.7675], ["S", "4c", 0.246, 0.3584, 0.2469], ["S", "4c", 0.2467, 0.1782, 0.7478], ["S", "4c", 0.2485, 0.5214, 0.7483]], "relaxed_in": "r²SCAN+rVV10", "starting_structure": "a calculated one from the Materials Project"}, "values": {"energy_to_exchange_two_nearby_atoms_eV": 2.87}, "ground_state": {"method": "r²SCAN+rVV10", "program": "dft", "energy_above_hull_meV_per_atom": 0, "magnetic_order": "none"}, "notes_on_the_results": {"notes": ["The cheapest pair is P2–S5 (5.13 Å), whose exchange takes 2.87 eV.", "The mean distance to the atoms that were nearest to each site goes from 2.07 to 2.30 Å with S on P2's site (1 P and 3 S, which end at 2.02 to 2.90 Å) and from 2.01 to 2.15 Å with P on S5's site (1 P). Those atoms are each site's nearest before the swap, and needn't be so afterwards. The distances that shorten by 0.4 Å or more, to under 3.6 Å, are 1 P–S from 3.21 to 2.19 Å and 1 P–S from 3.85 to 3.26 Å. One S atom moves by 0.7 Å.", "The crystal's gap in r²SCAN+rVV10 is 2.55 eV, and the swap leaves no level deep in it, and no free electrons or holes. Its filled levels lie up to about 0.2 eV above the valence band.", "A learned potential (PET-OMat) gave DFT its first guesses, and found no other low minimum by pushing the atoms around this pair, leaving aside any in which it goes back. Also relaxed: another P2–S5 (5.13 Å), at the same energy; P1–S7 (5.13 Å), 0.11 eV higher; P2–S1 (5.30 Å), 0.20 eV higher; P1–S9 (5.30 Å), 0.31 eV higher; P2–S1 (5.10 Å), 0.33 eV higher; P1–S9 (5.10 Å), 0.34 eV higher; P1–S7 (5.22 Å), 0.49 eV higher; P2–S6 (2.09 Å), 0.53 eV higher; P3–S3 (2.10 Å), 0.53 eV higher; P1–S4 (2.09 Å), 0.53 eV higher; P2–S2 (2.00 Å), 0.64 eV higher; P3–S7 (2.00 Å), 0.70 eV higher; and 6 more. Further pairs were relaxed only with that potential, which puts P1–S3 (5.13 Å), another P1–S3 (5.13 Å), P1–S6 (3.85 Å) and 23 more higher, though it can misrank them. The relaxation kept any symmetry that the pair has, which may be all that stops its atoms from going back."]}, "run_times": {"this_property": ["The learned potential PET-OMat, relaxations of a supercell with an antisite pair (84 atoms, 45 defect positions): 3.1 min on 16 vCPUs (AMD EPYC).", "r²SCAN+rVV10 relaxation in a fixed cell, 19 runs (84 atoms, 4 k-points): from 17 s (7 steps) to 43 s (11 steps) on 16 vCPUs (AMD EPYC), summing to 9.4 min.", "r²SCAN+rVV10 single point, 39 runs: from 11 s (28 atoms, 36 k-points) to 40 s (84 atoms, 4 k-points, spin-polarised) on 16 vCPUs (AMD EPYC), summing to 18 min.", "r²SCAN+rVV10 single point (28 atoms, 12 k-points): 15 s on 4 vCPUs (Intel Xeon).", "Together these used 8.2 vCPU-hours.", "Its runs, timed or not, include those on the perfect crystal."]}}